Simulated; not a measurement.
{"formula": "YAuSe2", "space_group": "Ima2", "property": "electric field gradients and quadrupole couplings", "method": {"name": "r²SCAN", "program": "dft", "known_error": "These runs use's own PAW data, which differ from the ground state's."}, "notes": ["The gradients are for atoms at rest. Vzz is the tensor's principal value of largest size. A coupling is the size of eQVzz/h, for the isotope's tabulated quadrupole moment Q (Stone, IAEA, INDC(NDS)-0833, 2021). A site's number counts its element's sites in the structure's order.", "Spin–orbit coupling is left out, which can move the gradients at and beside Au. In our tests it moved some heavy elements' by next to nothing, and Bi's in Bi₂Se₃ by over half."], "caution": "The crystal's structure or ground state is in some doubt; see the notes after the results.", "values": {"sites": {"Y": {"Vzz_1e21_V_per_m2": 6.64, "asymmetry": 0.38}, "Au": {"Vzz_1e21_V_per_m2": -28.7, "asymmetry": 0.64, "Vzz_axis": "towards a neighbouring Se", "isotope": "197Au", "quadrupole_coupling_size_MHz": 380, "highest_NQR_line_MHz": 203}, "Se1": {"Vzz_1e21_V_per_m2": -1.73, "asymmetry": 0.68}, "Se2": {"Vzz_1e21_V_per_m2": -28.1, "asymmetry": 0.43}}}, "structure": {"cell": {"a": 7.841, "b": 3.903, "c": 12.495}, "sites": [["Y", "4b", 0.25, 0.0148, 0], ["Au", "4a", 0, 0, 0.1957], ["Se", "4a", 0, 0, 0.4237], ["Se", "4b", 0.25, 0.6041, 0.1844]], "relaxed_in": "r²SCAN", "starting_structure": "a calculated one from the Alexandria database"}, "ground_state": {"method": "r²SCAN", "program": "dft", "energy_above_hull_meV_per_atom": 88, "magnetic_order": "none"}, "notes_on_the_results": {"notes": ["By Löwdin's projections in the DFT code, Au's d orbitals hold 9.64 electrons, and dxy + dx²−y² − (dxz + dyz)/2 − dz² is +0.16, with z along the axis of Vzz. These counts move charge from anions to cations, so they compare only between sites with like neighbours, and to about 0.03 electron. A positive imbalance makes Vzz more positive, but uneven p orbitals, which aren't counted, often outweigh it.", "The gradient at Au is less sure than the known error says. Those of linear gold(I) were 11 to 38% too small, and those of square-planar gold(III) up to 1.9 mm/s off, most of all where the measured one is near zero.", "The remaining notes are on the crystal's structure and ground state.", "Another structure of this formula, one built by analogy with a form of YAgSe₂, in space group Pnma, lies 32 meV per atom below the crystal.", "At its size, the gap in r²SCAN is typically 20 to 40% too narrow, by our tests, and can be under half the real one.", "We don't give the band gap with spin–orbit coupling, which is in doubt."]}, "run_times": {"this_property": ["r²SCAN single point with electric field gradients (8 atoms, 225 k-points): 29 s on 4 vCPUs (Intel Xeon).", "r²SCAN single point (8 atoms, 225 k-points): 34 s on 4 vCPUs (Intel Xeon).", "Together these used 4.2 vCPU-minutes."]}}